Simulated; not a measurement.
{"formula": "BaZn3(BO3)2F2", "space_group": "P-3", "property": "pair of antisites", "of": {"defect": "B and Zn on each other's sites", "charge": 0}, "method": {"name": "r²SCAN supercell, relaxed in a fixed cell", "program": "dft", "known_error": "It wasn't checked against measurement; in our tests larger cells changed it by up to 0.52 eV, and may change it by more where the two atoms aren't neighbours or leave their sites."}, "notes": ["Two nearby atoms of unlike elements, from among B, Ba and Zn, were exchanged in a supercell of 126 atoms that repeats every 11.4 Å, and all atoms were relaxed in the fixed cell.", "Only the neutral defect was calculated, though in a crystal with a gap a charged one may cost less.", "An element's sites are numbered in the order in which the structure lists them.", "The remaining notes are on the crystal's structure and ground state.", "The gap in r²SCAN is typically 20 to 30% too narrow, by our tests."], "values": {"energy_to_exchange_two_nearby_atoms_eV": 2.52}, "structure": {"cell": {"a": 4.89, "c": 7.695}, "sites": [["Ba", "1a", 0, 0, 0], ["Zn", "1b", 0, 0, 0.5], ["Zn", "2d", "1/3", "2/3", 0.289], ["B", "2d", "1/3", "2/3", 0.6718], ["O", "6g", 0.0721, 0.3683, 0.67], ["F", "2d", "1/3", "2/3", 0.0318]], "relaxed_in": "r²SCAN", "starting_structure": "a calculated one from the Open Quantum Materials Database"}, "ground_state": {"method": "r²SCAN", "program": "dft", "energy_above_hull_meV_per_atom": 12, "magnetic_order": "none"}, "notes_on_the_results": {"notes": ["The cheapest pair that stays exchanged is B–Zn2 (2.84 Å), whose exchange takes 2.52 eV.", "The mean distance to the atoms that were nearest to each site goes from 1.38 to 1.85 Å with Zn on B's site (3 O) and from 1.94 to 1.48 Å with B on Zn2's site (3 O and 1 F). The distances that shorten by 0.4 Å or more, to under 3.6 Å, are 2 B–O from 1.93 to 1.46 Å, 1 B–O from 1.93 to 1.51 Å, 1 B–F from 1.98 to 1.50 Å, 1 F–Zn from 2.77 to 2.24 Å, 2 O–O from 3.30 to 2.44 Å, 3 F–O from 2.98 to 2.36 Å and 5 more, which may include new bonds. In all, 2 O move by 0.6 to 0.7 Å.", "The crystal's gap in r²SCAN is 4.35 eV, and the swap leaves 2.0 electrons in it, about 0.4 eV above the valence band, and 2.0 electrons in it, about 0.8 eV above the valence band. Further filled levels lie up to about 0.2 eV above the valence band.", "A learned potential (PET-OMat) gave DFT its first guesses, and found no other low minimum by pushing the atoms around this pair, leaving aside any in which it goes back. Also relaxed: B–Zn2 (2.95 Å), 0.88 eV higher; Ba–Zn2 (6.07 Å) from a pushed guess, 3.06 eV higher; another Ba–Zn2 (6.07 Å) from a pushed guess, 3.11 eV higher; another Ba–Zn2 (6.07 Å) from its first guess, 3.33 eV higher; Ba–Zn2 (6.07 Å) from its first guess, 3.33 eV higher. Ba–Zn2 (3.59 Å) doesn't count, since on relaxing one of the two atoms goes back to its own site. Further pairs were relaxed only with that potential, which puts B–Zn1 (3.12 Å), Ba–Zn1 (3.85 Å) and B–Ba (3.79 Å) higher, though it can misrank them."]}, "run_times": {"this_property": ["The learned potential PET-OMat, relaxations of a supercell with an antisite pair, 2 runs (126 atoms): 2.7 min (2 defect positions) and 3.9 min (6 defect positions) on 16 vCPUs.", "r²SCAN relaxation in a fixed cell, 9 runs (126 atoms, 4 k-points): from 24 s (7 steps) to 6.1 min (15 steps) on 16 vCPUs, summing to 12 min.", "r²SCAN single point, 17 runs (126 atoms): from 23 s (4 k-points, spin-polarised) to 2.0 min (3×3×3 k-mesh) on 16 vCPUs, summing to 16 min.", "r²SCAN single point, 2 runs (14 atoms): 5 s (36 k-points) and 11 s (243 k-points) on 4 vCPUs (AMD EPYC).", "Together these used 9.2 vCPU-hours.", "Its runs, timed or not, include those on the perfect crystal."]}}